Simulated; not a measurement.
{"formula": "MnCoGe", "space_group": "P3m1", "property": "dilute substitutional solute", "of": {"solute": "P"}, "method": {"name": "r²SCAN supercell, relaxed in a fixed cell and corrected for its strain", "program": "dft", "known_error": "In pure non-magnetic metals, plain r²SCAN missed 22 measured heats of solution by 0.13 eV on average and up to 0.5, 32 changes of volume by 0.6 Å³ and up to 3.8, with transition metals' the worst, and 18 bindings with a vacancy by 0.07 eV and up to 0.2, and all three heats at saturation were 0.3 to 0.7 eV too high; no compound was checked; no magnet was checked in this functional."}, "notes": ["One atom of P took the place of one of Ge or Mn or Co in an antiferromagnetic supercell of 84 atoms that repeats every 10.7 Å, and the atoms were relaxed in the fixed cell. Each of six unlike sites was calculated.", "An element's sites are numbered in the order in which the structure lists them.", "The remaining notes are on the crystal's structure and ground state.", "r²SCAN puts the magnetic metals Cr, Fe and Co too low in energy beside many of their compounds, so one that has been made can seem unstable, most of all where that element is among its competing phases.", "r²SCAN can give a metal moments that are too large, or that the real one lacks, and can choose the wrong order.", "r²SCAN's large moments on Mn made several metals' volumes over 5% too large in our tests."], "caution": "The crystal's structure or ground state is in some doubt; see the notes after the results.", "values": {"replaces": "Ge", "site": ["Ge", "1b", "1/3", "2/3", 0.7558], "heat_of_solution_from_its_element_eV": -0.92, "chemical_potential_of_the_replaced_atom_for_that_heat_from_its_element_eV": 0.0, "heat_of_solution_at_saturation_eV": 0.3, "change_of_volume_Å3_per_solute_atom": -4.7}, "structure": {"cell": {"a": 4.05, "c": 5.414}, "sites": [["Mn", "1a", 0, 0, 0], ["Mn", "1a", 0, 0, 0.4982], ["Co", "1b", "1/3", "2/3", 0.218], ["Co", "1c", "2/3", "1/3", 0.7158], ["Ge", "1b", "1/3", "2/3", 0.7558], ["Ge", "1c", "2/3", "1/3", 0.2599]], "relaxed_in": "r²SCAN", "starting_structure": "a calculated one from the Materials Project"}, "ground_state": {"method": "r²SCAN", "program": "dft", "energy_above_hull_meV_per_atom": 66, "magnetic_order": "antiferromagnetic", "kind_of_order_is_decided_in_this_method": false}, "notes_on_the_results": {"notes": ["Its heat of solution on Ge1 is −0.92 eV, counted from black P (space group Cmce; measured enthalpies usually start from red P or else from white P, which lies higher), so dissolving it gives off heat. By these energies the host lies above a mixture of other phases, and so can't grow in equilibrium. The conditions that those would set stand in for its growth, with a chemical potential, counted from the element at 0 K, of 0.00 eV for Ge. The heat would be −0.68 eV on Ge2, 0.96 eV on Mn1, 1.15 eV on Co2, 1.35 eV on Co1 and 1.73 eV on Mn2. At saturation the heat on Ge1 is 0.30 eV, with chemical potentials, counted from the elements at 0 K, of −1.23 eV for P and 0.00 eV for Ge, in equilibrium with elemental Ge, solid Mn₅Ge₃ from the Materials Project, solid Co₂MnGe from the Materials Project and solid MnCoP from the Materials Project. The higher the heat at saturation, the less dissolves. The host lies 57 meV per atom above its competing phases of other formulas, and is taken as level with them for the chemical potentials, which is a convention: setting them by the host and some of those phases could move a heat by many times that much.", "With the P on Ge1, relaxing moves the nearest atoms: 4 Co by 0.17 to 0.82 Å inwards; 6 Mn by 0.08 Å outwards on average. The P ends 0.48 Å off the site, and as nearest neighbours has 5 Co at 2.16 to 2.24 Å and 6 Mn at 2.56 to 3.06 Å. By the cell's stress and the host's bulk modulus, each atom of P would shrink the crystal by 4.7 Å³, or 36% of a mean atom's volume. The P itself has next to no moment. The cell has a net moment of 1.38 μB.", "On Ge2 the P would change the volume by −3.6 Å³, has next to no moment, and has 4 Co at 2.21 Å and 6 Mn at 2.63 to 2.78 Å.", "With the P on Mn1, a check fails. It changes the moments of atoms over 5.4 Å away by up to 0.4 μB, so the supercell has left the crystal's magnetic state. With the P on Co2, a check fails. It changes the moments of atoms over 5.0 Å away by up to 0.4 μB, so the supercell has left the crystal's magnetic state. With the P on Co1, a check fails. It changes the moments of atoms over 5.4 Å away by up to 0.5 μB, so the supercell has left the crystal's magnetic state. That bears only on a much dearer site's figure.", "No site between the atoms was calculated. Each cell was relaxed again after the P had been pushed 0.3 Å off its place, so that no symmetry could hold it. That gained no more than 0.02 eV. A lower form may still have been missed. Zero-point motion and the entropy of vibrations are left out.", "The remaining notes are on the crystal's structure and ground state.", "The crystal's structure is within 0.1 Å of space group P6_3mc.", "The crystal's relaxation began in space group P6_3/mmc with 6 atoms in the primitive cell, and didn't keep that symmetry.", "The crystal lies 66 meV per atom above another structure of this formula, one built by analogy with a form of MnRhGe, in space group Ima2.", "Another structure of this formula, one from the Materials Project in space group Pnma, lies 45 meV per atom below the crystal.", "The magnetic order is undecided, since the lowest states are too close to rank with confidence.", "Against the structure on which the magnetic orders were first compared, the lowest one's relaxation strains the crystal by up to 1.4% and shifts atoms by up to 0.14 Å."]}, "run_times": {"this_property": ["Choice of a supercell: 3 s on 16 vCPUs (AMD EPYC).", "r²SCAN single point, 3 runs (12 atoms, 1,260 k-points, spin-polarised): 2.2 to 2.6 min each on 16 vCPUs (AMD EPYC), summing to 7.3 min.", "r²SCAN single point, 6 runs (84 atoms, 180 k-points, spin-polarised): 10 to 24 min each on 32 vCPUs, summing to 1.8 h.", "r²SCAN relaxation in a fixed cell, 18 runs (84 atoms, 18 k-points, spin-polarised): from 5.0 min (5 steps) to 40 min (32 steps) on 16 vCPUs (AMD EPYC), summing to 3.0 h.", "Together these used 108 vCPU-hours.", "Its runs, timed or not, include those on the perfect crystal, but not any shared ones behind its elements' energies and its competing phases."]}}